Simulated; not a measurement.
{"material": "amorphous SiO₂/largely crystalline HfO₂ with an oxide layer of Th, at 10.9×10¹⁴ cations/cm²", "family": "thinner and thicker dipole layers between amorphous silica and largely crystalline hafnia", "design": {"dopant": "Th", "codopant": null, "share": 50, "cations": 12}, "added_cations_1e14_per_cm2": {"Th": 10.88}, "method": "Learned potentials made this structure. NEP89 quenched the two films, and PET-MAD relaxed them, and then, with every mass set to 25 u, melted the middle of the stack at 5000 K, held it at 3200 K for 4.5 ps, cooled it to 1400 K in 9 ps and then to 100 K, and relaxed it. r²SCAN at 500 eV (PAW, Γ point, dipole correction) then relaxed it for up to 12 steps, towards 0.12 eV/Å. Atoms tagged 0 stayed where the potentials put them, and those tagged 2 moved as one body. The undoped stacks' and crystalline oxides' values were calculated beforehand in the DFT code, with the same PAW files. A threshold shift is the vacuum step of a blank, which is the same stack with a layer of HfO₂, less this stack's. The blank's layer has as many cations as this one. What HSE06 adds to the blank is taken from a blank with eight. No cell was tested for whether bonds still join the silica to the hafnia.", "check_against_measurements": "At this dose the method failed its check. With La, Al and Y, mean shifts from the blank were 0.37 V off, where predicting no shift gives 0.29, though the three came out in the measured order. From the stack with no layer, which wasn't the check's zero, they were 0.20 V off. The measured values were interpolated or scaled from other doses, and the other elements and quantities are unchecked at this one. No measured shift was compared for Th.", "limits": "There is no silicon channel, gate metal or fixed charge, and the layer was put at the interface by hand. The potentials have no explicit long-range electrostatics. PET-MAD's energies favour large dipoles more than r²SCAN's do, so it probably exaggerates differences between layers. The slab's free faces can set its gap. The melt's height is fixed by an assumed volume for each oxide, which the added thickness mostly repeats.", "note": "This is one small glass. Its step scatters from glass to glass by 0.6 to 1.2 V, depending on the layer, so only the mean of many is a prediction. A state's shares are as the DFT code divides it among the atoms, and another division would give other shares.", "zero_of_the_shifts": "The blank only adds HfO₂ to HfO₂, which should shift nothing, yet its vacuum step lies 0.41 ± 0.05 V from that of the stack with no layer, for an unknown cause. So the zero of these shifts is unsure by about that much, and those from the blank were mostly more negative than the measured ones.", "threshold_shift_of_all_cells_V": {"mean": -0.515, "standard_error": 0.069, "cells": 127, "mean_from_the_stack_with_no_layer": -0.105}, "r2SCAN": {"vacuum_step_hafnia_less_silica_eV": -2.227, "slab_gap_eV": 3.878, "highest_filled_state_shares": {"Si": 0.01, "O": 0.94, "Hf": 0.0, "Th": 0.05}, "lowest_empty_state_shares": {"Si": 0.0, "O": 0.39, "Hf": 0.61, "Th": 0.0}, "threshold_shift_V": 0.112, "largest_force_left_eV_per_angstrom": 0.49, "dopants": {"Th": {"effective_coordination_number": 5.69, "oxygen_bond_angstrom": 2.342, "share_of_its_oxygens_on_Si": 0.49, "share_of_its_oxygens_on_Hf": 0.35}}, "Si_O_Si_bridges": 38, "oxygens_on_one_Si": 20, "O_O_bonds": 0}, "structure_from_the_learned_potentials": {"cell_angstrom": [10.5, 10.5, 32.0], "elements": "Si O Si O Si O Si Si O O O Si O Si O O O Si O O O O Si O Si O O O O Si O O O O O O Si Si Si Si Si O O O O O Si O O O O O O O O O Si O O O Si Si O O O Si O Si O O Si Si O O Hf Hf O O Hf O Hf O O O O Hf Hf O Hf O Hf O O Hf O O O O O Hf O Hf O O O O Hf O O O O Hf O O Hf O O Hf Hf O O Hf O Hf Hf O Hf O O O Hf O O O Hf O O O O O O Hf Hf O O O O O Th Th O O Th O O O O Th Th O O O O Th Th Th O O Th O O O Th O Th Th O O O O", "tags": "010100001111110111111101100110010010111010000111100000100001010011010010121221122121122112221112211121211111221211112211122212121221221222121222111111111111111111111111111111111111", "positions_angstrom": [[3.743, 9.258, 7.579], [7.044, 4.829, 10.104], [0.996, 9.025, 6.737], [3.611, 0.05, 13.259], [5.669, 6.847, 7.745], [3.729, 0.395, 7.792], [1.188, 6.043, 6.418], [9.689, 3.949, 6.186], [4.841, 0.538, 10.852], [2.567, 5.44, 11.816], [0.591, 1.46, 12.326], [8.732, 1.343, 9.658], [1.349, 7.317, 10.419], [3.474, 5.616, 13.176], [6.398, 7.084, 9.17], [2.8, 2.562, 18.058], [8.513, 2.707, 10.581], [6.033, 5.459, 17.347], [0.415, 4.806, 10.26], [9.249, 0.251, 10.74], [7.045, 1.211, 22.564], [3.226, 2.512, 11.187], [3.985, 4.706, 6.539], [10.108, 9.574, 12.926], [1.76, 7.175, 15.408], [5.349, 4.508, 5.614], [6.988, 3.467, 7.447], [1.275, 9.847, 10.773], [4.848, 6.439, 12.997], [10.188, 5.199, 8.852], [9.614, 4.097, 7.814], [0.618, 8.352, 15.092], [8.946, 6.193, 9.137], [3.477, 3.138, 6.778], [7.506, 4.136, 12.611], [4.702, 2.614, 8.859], [7.218, 3.603, 11.096], [9.788, 9.105, 14.442], [4.581, 2.121, 10.438], [4.295, 1.884, 7.475], [0.087, 0.057, 11.686], [2.595, 9.152, 6.43], [4.532, 5.652, 7.79], [8.241, 4.316, 5.481], [0.747, 9.041, 8.348], [5.813, 2.886, 11.147], [1.122, 5.95, 11.261], [5.907, 1.245, 13.205], [9.86, 2.124, 16.645], [8.18, 1.117, 6.443], [0.695, 7.567, 6.071], [9.844, 1.242, 8.452], [0.072, 10.287, 6.249], [0.232, 5.026, 5.6], [5.841, 9.211, 12.57], [2.716, 5.594, 6.014], [6.854, 4.629, 6.296], [5.634, 1.477, 6.662], [7.288, 1.22, 8.854], [8.573, 8.039, 14.585], [9.772, 1.103, 6.801], [5.058, 0.11, 12.43], [5.046, 8.304, 7.242], [3.22, 8.6, 8.972], [7.762, 7.038, 11.399], [7.572, 6.336, 9.969], [6.85, 6.189, 6.806], [1.679, 8.709, 9.652], [0.929, 5.877, 8.029], [10.278, 2.436, 6.002], [8.816, 1.438, 15.568], [7.044, 1.832, 7.358], [6.996, 8.278, 22.582], [3.058, 3.055, 24.506], [3.347, 1.017, 19.124], [1.809, 6.547, 26.092], [5.912, 4.801, 26.516], [1.705, 1.334, 22.793], [2.865, 10.192, 22.387], [0.662, 4.798, 26.519], [1.809, 3.049, 26.092], [1.401, 3.376, 21.235], [8.307, 3.048, 24.507], [6.87, 9.908, 20.678], [8.385, 0.405, 18.465], [9.721, 8.297, 24.988], [7.059, 3.049, 26.093], [4.269, 10.092, 20.944], [2.992, 2.92, 22.402], [0.664, 8.298, 26.513], [4.471, 8.301, 24.988], [5.586, 10.051, 24.703], [3.853, 4.801, 22.675], [5.685, 1.149, 21.075], [4.642, 5.631, 18.196], [0.664, 1.3, 26.515], [8.306, 6.552, 24.506], [1.038, 6.097, 16.398], [8.957, 5.012, 15.142], [5.497, 8.308, 21.115], [3.105, 4.803, 26.465], [8.035, 6.425, 22.329], [0.335, 6.546, 24.703], [3.954, 6.753, 20.741], [4.236, 8.306, 22.838], [1.749, 8.516, 22.325], [8.201, 9.975, 22.334], [9.469, 8.231, 22.827], [0.337, 3.05, 24.702], [3.055, 10.048, 24.505], [9.502, 1.334, 22.77], [9.722, 4.797, 24.989], [9.378, 6.469, 20.696], [4.324, 1.939, 15.286], [0.329, 1.552, 21.201], [1.013, 8.264, 19.339], [8.356, 1.303, 26.464], [1.808, 10.048, 26.09], [0.171, 8.025, 21.168], [4.312, 1.312, 22.844], [9.388, 10.387, 15.434], [9.722, 1.3, 24.989], [5.913, 1.299, 26.518], [7.057, 6.55, 26.091], [8.109, 3.103, 22.376], [3.106, 8.299, 26.463], [2.903, 6.69, 22.448], [3.106, 1.301, 26.458], [4.139, 2.639, 20.698], [8.353, 4.8, 26.461], [4.471, 4.801, 24.989], [9.333, 4.789, 22.876], [8.357, 8.3, 26.465], [8.306, 10.051, 24.507], [0.27, 4.856, 20.272], [5.585, 3.05, 24.704], [3.056, 6.55, 24.506], [5.914, 8.302, 26.515], [1.932, 0.404, 20.526], [0.333, 10.048, 24.703], [5.059, 8.374, 19.052], [4.474, 1.299, 24.987], [7.06, 10.05, 26.094], [5.585, 6.552, 24.701], [6.63, 6.624, 20.708], [9.098, 8.425, 17.717], [8.681, 2.199, 14.17], [6.862, 2.788, 20.544], [1.333, 3.284, 16.709], [9.75, 4.056, 13.291], [6.898, 6.84, 17.184], [2.886, 7.942, 16.296], [9.195, 6.376, 16.821], [0.081, 5.972, 12.489], [1.121, 3.682, 14.466], [7.386, 1.757, 16.302], [9.389, 3.174, 20.753], [2.556, 2.226, 13.295], [8.373, 2.654, 18.558], [1.216, 6.182, 21.573], [5.353, 0.888, 18.941], [9.807, 9.971, 20.844], [1.81, 1.329, 15.504], [6.724, 9.382, 17.971], [2.962, 7.192, 18.535], [0.008, 10.113, 18.281], [9.829, 4.547, 18.333], [3.897, 4.132, 13.69], [5.451, 4.744, 20.4], [0.12, 1.687, 19.119], [1.777, 5.37, 19.073], [2.595, 10.19, 17.866], [6.105, 2.974, 14.534], [6.822, 4.702, 22.344], [6.752, 7.431, 13.249], [3.574, 10.367, 15.683], [5.579, 9.648, 16.179], [5.906, 4.736, 15.929], [6.864, 4.498, 18.422], [2.485, 6.472, 14.17]]}, "structure_after_r2SCAN": {"cell_angstrom": [10.5, 10.5, 32.0], "elements": "Si O Si O Si O Si Si O O O Si O Si O O O Si O O O O Si O Si O O O O Si O O O O O O Si Si Si Si Si O O O O O Si O O O O O O O O O Si O O O Si Si O O O Si O Si O O Si Si O O Hf Hf O O Hf O Hf O O O O Hf Hf O Hf O Hf O O Hf O O O O O Hf O Hf O O O O Hf O O O O Hf O O Hf O O Hf Hf O O Hf O Hf Hf O Hf O O O Hf O O O Hf O O O O O O Hf Hf O O O O O Th Th O O Th O O O O Th Th O O O O Th Th Th O O Th O O O Th O Th Th O O O O", "tags": "010100001111110111111101100110010010111010000111100000100001010011010010121221122121122112221112211121211111221211112211122212121221221222121222111111111111111111111111111111111111", "positions_angstrom": [[3.743, 9.258, 7.579], [7.006, 4.782, 10.039], [0.996, 9.025, 6.737], [3.634, -0.299, 12.857], [5.669, 6.847, 7.745], [3.729, 0.395, 7.792], [1.188, 6.043, 6.418], [9.689, 3.949, 6.186], [5.041, 0.346, 10.607], [2.749, 5.263, 11.443], [0.529, 1.406, 12.182], [8.73, 1.318, 9.629], [1.361, 7.295, 10.427], [3.684, 5.301, 12.79], [6.398, 7.084, 9.17], [3.44, 2.26, 17.596], [8.576, 2.697, 10.53], [6.394, 5.202, 16.782], [0.408, 4.758, 10.238], [9.197, 0.168, 10.658], [7.689, 1.023, 22.067], [3.293, 2.22, 11.015], [3.985, 4.706, 6.539], [10.193, 9.38, 12.647], [1.962, 6.909, 14.981], [5.349, 4.508, 5.614], [6.988, 3.467, 7.447], [1.335, 9.882, 10.672], [5.107, 6.024, 12.668], [10.188, 5.199, 8.852], [9.614, 4.097, 7.814], [1.0, 8.253, 14.661], [8.946, 6.193, 9.137], [3.477, 3.138, 6.778], [7.584, 4.037, 12.54], [4.702, 2.614, 8.859], [7.254, 3.568, 11.02], [10.028, 8.804, 14.124], [4.71, 1.939, 10.351], [4.295, 1.884, 7.475], [0.076, -0.005, 11.523], [2.595, 9.152, 6.43], [4.532, 5.652, 7.79], [8.241, 4.316, 5.481], [0.747, 9.041, 8.348], [5.901, 2.716, 11.169], [1.249, 5.858, 11.185], [6.004, 0.748, 13.029], [9.996, 1.92, 16.142], [8.18, 1.117, 6.443], [0.695, 7.567, 6.071], [9.844, 1.242, 8.452], [0.072, 10.287, 6.249], [0.232, 5.026, 5.6], [5.787, 8.77, 12.305], [2.716, 5.594, 6.014], [6.854, 4.629, 6.296], [5.634, 1.477, 6.662], [7.288, 1.22, 8.854], [8.914, 7.68, 14.355], [9.772, 1.103, 6.801], [5.141, -0.281, 12.124], [5.046, 8.304, 7.242], [3.22, 8.6, 8.972], [7.801, 6.87, 11.461], [7.56, 6.307, 9.983], [6.85, 6.189, 6.806], [1.693, 8.674, 9.63], [0.929, 5.877, 8.029], [10.278, 2.436, 6.002], [8.951, 1.139, 15.167], [7.044, 1.832, 7.358], [7.649, 8.045, 22.048], [3.7, 2.83, 23.943], [4.046, 0.749, 18.63], [2.451, 6.322, 25.529], [6.554, 4.576, 25.953], [2.311, 1.093, 22.242], [3.5, 9.975, 21.823], [1.305, 4.572, 25.956], [2.452, 2.824, 25.529], [1.992, 3.136, 20.685], [8.949, 2.823, 23.943], [7.506, 9.734, 20.219], [8.97, 0.171, 18.018], [10.363, 8.072, 24.425], [7.701, 2.824, 25.53], [4.917, 9.88, 20.387], [3.572, 2.686, 21.837], [1.307, 8.072, 25.95], [5.114, 8.076, 24.425], [6.228, 9.826, 24.14], [4.452, 4.583, 22.082], [6.327, 0.943, 20.59], [5.127, 5.391, 17.796], [1.307, 1.074, 25.952], [8.948, 6.327, 23.943], [1.146, 5.888, 15.902], [9.133, 4.698, 14.906], [6.178, 8.115, 20.552], [3.748, 4.578, 25.901], [8.671, 6.217, 21.767], [0.977, 6.32, 24.14], [4.57, 6.573, 20.212], [4.871, 8.095, 22.289], [2.382, 8.312, 21.689], [8.86, 9.769, 21.794], [10.12, 7.988, 22.266], [0.979, 2.824, 24.139], [3.698, 9.823, 23.942], [10.149, 1.122, 22.252], [10.364, 4.572, 24.426], [9.978, 6.261, 20.105], [4.25, 1.606, 14.851], [0.935, 1.267, 20.614], [1.524, 8.09, 18.691], [8.998, 1.078, 25.901], [2.45, 9.822, 25.526], [0.774, 7.828, 20.555], [4.935, 1.087, 22.302], [9.573, 10.095, 15.099], [10.364, 1.075, 24.425], [6.556, 1.074, 25.955], [7.7, 6.325, 25.528], [8.742, 2.886, 21.838], [3.749, 8.074, 25.9], [3.504, 6.505, 21.895], [3.748, 1.076, 25.894], [4.749, 2.42, 20.182], [8.995, 4.575, 25.898], [5.114, 4.576, 24.426], [10.011, 4.56, 22.281], [8.999, 8.075, 25.901], [8.948, 9.826, 23.944], [0.854, 4.616, 19.775], [6.228, 2.825, 24.141], [3.699, 6.325, 23.943], [6.557, 8.077, 25.952], [2.6, 0.203, 19.989], [0.975, 9.823, 24.139], [5.799, 8.162, 18.518], [5.116, 1.074, 24.424], [7.702, 9.825, 25.53], [6.228, 6.326, 24.138], [7.256, 6.39, 20.18], [9.425, 8.214, 17.209], [8.686, 1.904, 13.795], [7.42, 2.643, 20.072], [1.654, 2.886, 16.564], [9.899, 3.792, 13.093], [7.157, 6.594, 16.402], [3.143, 7.616, 15.876], [9.444, 6.049, 16.559], [0.364, 5.776, 12.527], [1.284, 3.224, 14.31], [7.527, 1.208, 15.964], [9.98, 2.822, 20.205], [2.642, 1.896, 13.053], [8.764, 2.376, 18.099], [1.827, 5.997, 21.008], [6.089, 0.731, 18.447], [10.443, 9.787, 20.379], [1.869, 0.575, 15.732], [7.234, 9.314, 17.236], [3.554, 7.087, 18.099], [0.53, 9.904, 17.453], [10.356, 4.147, 17.906], [3.99, 3.794, 13.31], [6.011, 4.56, 19.949], [0.794, 1.442, 18.446], [2.286, 5.122, 18.518], [3.554, 9.699, 17.506], [6.17, 2.631, 14.116], [7.46, 4.51, 21.859], [6.804, 7.199, 13.385], [3.868, 9.913, 15.227], [5.934, 9.029, 15.402], [6.001, 4.425, 15.446], [7.424, 4.353, 17.785], [2.764, 6.212, 13.796]]}, "run_times": ["melt and quench of 2 cells with the learned potential PET-MAD, 64 runs (180 atoms): 2,198 to 5,347 s each on 4 vCPUs (AMD EPYC, Intel Xeon).", "r²SCAN relaxation, 127 runs (180 atoms): 214 to 1,680 s each on 16 vCPUs (AMD EPYC, Intel Xeon).", "HSE06 single point, 4 runs (180 atoms): 546 to 1,137 s each on 16 vCPUs (AMD EPYC, Intel Xeon)."]}